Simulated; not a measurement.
{"film": "amorphous InGaZnO₄", "defect": "one added H", "series": "Added H atoms in amorphous InGaZnO₄, from site to site", "method": "Plane-wave PAW DFT in our DFT code, at the one k-point (¼, ¼, ¼) and at the film's own fixed lattice. r²SCAN found the structures, with the middle of a smooth cutoff at 330 eV in the searches and then at 540 eV. HSE06, DD-PBE0 and HISS are single points at those structures, at 510 eV. DD-PBE0 has 1/ε∞ = 0.276 of exact exchange, by the film's calculated ε∞, and HISS is a double range-separated hybrid. An even number of electrons was relaxed without spin, and then tested for a lower magnetic state in r²SCAN, but in the hybrids only at saddles with a narrow gap. \"HSE06, relaxed\" is no single point, but has each structure converged again in HSE06. At each charge DFT relaxed starting structures about the site, and for a full shell that stayed there a learned potential proposed more. The lowest form at the site was taken, which needn't be the lowest in the cell. Where hops were searched, it then settled, step by step, into any lower minimum that it reaches with its electrons kept, either over less than 0.2 eV or, if that minimum is no hop away, by a way no higher than its lowest hop. Values are for the settled form unless they say otherwise. H was searched throughout one sphere, of radius 3.5 Å about an O, so its forms lie at different places. At +1 it's a hydroxyl. At −1 it was searched as H⁻ on metal, and separately as a hydroxyl beside two electrons that metals trap within 4.2 Å of the H, and a level takes the lower of those in each method unless it says otherwise. That second search mostly began by drawing two metals together as the O between them made way. It had no learned potential, hops or settling, so how fast its form arises is unknown, and charge 0 wasn't started from it. A formation energy has the Fermi level at the conduction edge, counts O from ½O₂ and H from ½H₂ at rest, and has Kumagai and Oba's correction for a charge's images. A level (q/q′) is the Fermi level at which those charges tie. Levels are counted from the same method's conduction edge in the perfect cell, with its atoms at rest, so a negative one is in the gap and a positive one in the band. That edge is at Γ, from a 2×2×2 mesh. Electrons that spread over more than a quarter of the atoms are the band's, and give no value. Atoms' shares and charges, lengths and harmonic wavenumbers are r²SCAN's. A free energy adds the ideal gas and three modes for each atom that comes or goes, and no other change in the film's vibrations or edges. To see whether the glass itself had relaxed, each full shell's form was undone, with any missing O put back in the best of up to 25 holes. A form one hop away wasn't, and may include such a gain. It's the end of one of the lowest few hops, and others may end lower. In, Ga and Zn count as bonded to O within 2.65, 2.35 and 2.5 Å, and to H within 2.45, 2.2 and 2.25. A bond to O is broken or made if it passes that by 0.15 Å on both sides. Coordinates are in Å from the O, the vacant site, the H or the middle of two H.", "film's_making": "The film is modelled by 8 cubic, periodic and stoichiometric cells of 168 atoms, with no surface and no hydrogen of their own. A learned potential cooled each from a melt, at 10 K/ps from 1,900 to 700 K, at no pressure. r²SCAN relaxed the cells to zero pressure, though a cube keeps a shear stress of about 1 GPa, and aged them: it put a vacancy (neutral, and +2) or a proton at each O, or a hydride beside each metal atom, relaxed, undid that and relaxed again, and kept any form that was over 0.04 eV lower with no O–O or metal–metal bond. A wider search can still find lower ones. A sputtered or ALD film isn't made so, and its structure may differ.", "known_errors": "At 34 sites r²SCAN's search was repeated with twice the effort and another seed. Of their 60 forms, 49 kept their energy within 0.05 eV. Seven came out lower, by up to 0.4 eV (about 30% of r²SCAN's gap), and four higher, by up to 0.75. Forms in five compositions were relaxed again in cells eight times as large, in r²SCAN at the lower cutoff and with no new search. Some bare vacancies then gave their electrons to the band, and fell by 0.4 to 1.5 eV (30% of r²SCAN's gap or more), so the small cell can hold forms that a film wouldn't. They were all three neutral ones whose filled level lay within 0.3 eV of the conduction edge, three of 13 from there to 0.7, and seven of nine at +1 within 0.6, but none of 13 deeper forms. With electrons kept at the defect, 39 levels moved by 0.05 eV (root mean square; 4% of that gap), and 81 formation energies by 0.06, but 20 others, in which more than five atoms move over 0.5 Å, by 0.18 (15%). At the same structures, 16 r²SCAN levels differed in VASP by 0.04 eV, and 40 formation energies by 0.07 (root mean squares; 3 and 5% of the gap). From each method's conduction edge, 29 levels lay on average 0.57 eV higher in r²SCAN than in the RPA with G₀W₀'s edge, and 0.40 higher in HSE06 (19 and 14% of G₀W₀'s gap). DD-PBE0's and HISS's differed from the RPA's by 2 and 5% of it (root mean squares), though their gaps are 17% wider. Those tests were made before the hydroxyl was searched at −1. With about twice the starts its energy stayed within 0.05 eV at 17 of 24 sites, fell at six, by up to 0.3 eV (about 25% of r²SCAN's gap), and rose at one, by 0.4. A site then also starts from the whole cell's other minima, which lowered about one in eight, by a median of 0.3 eV and up to 1.2. Others may be missed by as much. In cells eight times as large, 20 forms with two electrons trapped beside one H were relaxed again too. Five of the nine whose filled level lay over r²SCAN's conduction edge or within 0.3 eV of it gave them to the band, but none of 11 deeper ones. With their electrons kept, their levels moved by 0.05 eV (root mean square; 3% of r²SCAN's gap). With the hydroxyl, 13 r²SCAN levels differed in VASP by 0.02 eV (2% of the gap), and 11 lay on average 0.57 eV over the RPA's, HSE06's 0.36 over, DD-PBE0's 0.04 under and HISS's 0.06 over (19, 12, 1 and 2% of G₀W₀'s gap). The correction for images puts its whole charge at the H, which by a model of two point charges lowers its level by about 0.02 eV.", "lab_check": "We found no measured thermodynamic level or formation energy of this defect in an amorphous film, so those and their trends with composition are unchecked. r²SCAN and HSE06 make H a shallow donor in crystalline ZnO, In₂O₃ and β-Ga₂O₃, as H or muonium is observed to be, while DD-PBE0 and HISS put its (+1/−1) level 0.3 eV under β-Ga₂O₃'s conduction edge. In dense amorphous InGaZnO₄ each method makes the lowest H⁺ stabler than the lowest H⁻ up to the conduction edge, in all eight cells, and in HSE06 no neutral atom was stable at any of 58 sites, as measured carriers and muons imply. A hydroxyl beside two trapped electrons, which was searched after that check, is stabler than the cell's lowest H⁺ at the edge in one of them in DD-PBE0 and HISS, and in none in r²SCAN or HSE06. With no bar set, H⁻'s filled level there (at the 50 or so sites where it stood out from the valence band) was on average 27% shallower in HSE06 than a measured state that grows with H but may be OH's, and 3 to 6% deeper in HISS and DD-PBE0. Five of hydrogen's harmonic wavenumbers in crystalline ZnO and In₂O₃ were 5.3% from measured ones in r²SCAN (root mean square, with the stretches' anharmonicity taken out), which just misses our bar of 5%. HSE06's gap of amorphous InGaZnO₄ is 21% under measured ones, and DD-PBE0's and HISS's are 8 to 9% over.", "cell": {"atoms": "In24 Ga24 Zn24 O96", "side_Å": 12.92, "film's_density_g/cm³": 5.84}, "site": "cell 8, site 111, an O that was chosen at random, apart from its cell's others", "cell's_gap_eV": {"r²SCAN": 1.45, "HSE06": 2.57, "DD-PBE0": 3.51, "HISS": 3.45, "HSE06, relaxed": 2.63}, "calculated_static_permittivity_in_the_correction": 13.1, "charges": [{"charge": "+1", "starting_structures": "52, of which 12 went to another place or bonding", "hydrogen_is": "a hydroxyl", "hydrogen": [{"nearest_O_Å": 0.995, "next_O_Å": 1.65, "between_those_O_Å": 2.63, "nearest_O's_metals": "In at 2.10 Å (6 O), In at 2.14 Å (5 O)", "Bader_charge_e": 0.62}], "from_the_chosen_site_Å": 3.58, "film's_change": {"furthest_move": "O by 1.35 Å", "move_over_0.5_Å": "2 O, 1 Ga and 1 Zn", "bonds_broken": "1 Ga–O and 1 Zn–O", "bonds_made": "2 Ga–O and 1 Zn–O"}, "atoms_within_3.5_Å_xyz": "H 0.00 0.00 0.00; O -0.11 -0.20 0.97; O 0.44 0.29 -1.56; Zn 2.34 -0.23 -1.01; In -2.02 -1.16 1.08; O -1.43 -1.96 -0.87; Ga -0.04 -1.38 -2.20; In 1.67 -0.08 2.08; Zn 0.50 2.17 -1.72; O 1.51 -2.07 -1.32; O -2.93 0.60 0.37; O 3.36 0.37 0.60; In 0.57 3.22 1.05; O -0.71 3.33 -0.74; O 2.06 2.76 -0.50", "H's_wavenumbers_cm⁻¹": [3086, 1226, 884], "formation_energy_eV": {"r²SCAN": -1.11, "HSE06": -0.93, "DD-PBE0": -0.54, "HISS": -0.58, "HSE06, relaxed": -0.91}, "of_which_the_images'_correction_in_r²SCAN_eV": 0.1, "to_add_for_a_free_energy_eV": {"for its H, against 0.05 bar of H₂": {"100 °C": 0.44}}}, {"charge": "0", "searched_without": "any start from the hydroxyl beside trapped electrons, which with one electron may be a form too, and the lowest", "starting_structures": "2, of which 2 gave electrons to the conduction band", "no_form": "r²SCAN found none here, and the hybrids weren't tried."}, {"charge": "−1", "searched_as": "H⁻ on metal", "starting_structures": "45, of which 9 went to another place or bonding and 6 gave electrons to the conduction band", "hydrogen_is": "H on metal", "hydrogen": [{"nearest_O_Å": 2.492, "its_metals": "Zn at 1.66 Å (3 O), Zn at 1.73 Å (3 O)", "Bader_charge_e": -0.47}], "from_the_chosen_site_Å": 2.8, "film's_change": {"furthest_move": "O by 0.54 Å", "move_over_0.5_Å": "1 O"}, "atoms_within_3.5_Å_xyz": "H 0.00 0.00 0.00; Zn 1.38 -0.87 -0.32; Zn -0.81 1.04 -1.12; Ga -1.37 -1.73 -0.29; O -1.29 -1.45 1.57; O 1.12 2.24 0.18; O -2.14 -0.39 -1.31; O 0.30 -2.55 -0.58; O 2.38 -0.35 1.30; In 0.46 -0.89 2.59; In -0.48 2.46 1.57; O 2.37 -0.21 -1.84; O 0.27 1.36 -2.69; O -1.79 2.47 -0.13; O 0.59 1.21 2.85; In 2.59 1.90 -1.28; Zn 1.01 -0.43 -3.32", "H's_wavenumbers_cm⁻¹": [1559, 961, 829], "highest_filled_Kohn–Sham_level_with_over_8%_on_H,_where_near_or_over_the_valence_edge_eV": {"r²SCAN": -0.82, "HSE06": -1.79, "DD-PBE0": -2.71, "HISS": -2.62, "HSE06, relaxed": -1.84}, "formation_energy_eV": {"r²SCAN": 1.19, "HSE06": 1.0, "DD-PBE0": 0.59, "HISS": 0.61, "HSE06, relaxed": 0.96}, "of_which_the_images'_correction_in_r²SCAN_eV": 0.12, "to_add_for_a_free_energy_eV": {"for its H, against 0.05 bar of H₂": {"100 °C": 0.32}}}, {"charge": "−1", "searched_as": "a hydroxyl beside two trapped electrons", "starting_structures": "97, of which 53 gave electrons to the conduction band, 13 went to another place or bonding and 1 trapped their charge elsewhere in the film", "hydrogen_is": "a hydroxyl", "hydrogen": [{"nearest_O_Å": 0.972, "next_O_Å": 2.1, "between_those_O_Å": 2.71, "nearest_O's_metals": "Zn at 1.95 Å (4 O), Zn at 2.17 Å (4 O), In at 2.27 Å (6 O)", "Bader_charge_e": 0.58}], "trapped_electrons": {"of_the_highest_filled_level": "Zn with 3 O has 19% (and gains 0.42 e), Zn with 3 O has 19% (and gains 0.48 e)", "closest_of_those_metals": "Zn–Zn at 2.48 Å, against 3.35 in the perfect film"}, "from_the_chosen_site_Å": 3.49, "film's_change": {"furthest_move": "O by 1.58 Å", "move_over_0.5_Å": "3 O, 2 Zn and 1 Ga", "bonds_broken": "3 Zn–O", "bonds_made": "3 Zn–O"}, "atoms_within_3.5_Å_xyz": "H 0.00 0.00 0.00; O -0.03 0.31 0.92; O -0.73 1.24 -1.53; O -0.92 -1.92 -0.44; Zn -1.55 -1.21 1.24; In 0.31 2.40 0.11; Zn 1.64 -0.16 1.80; Zn -1.46 -0.67 -1.90; Zn 0.91 -2.66 -0.04; O 2.10 0.07 -2.34; O 1.57 -2.23 1.74; O 2.44 2.15 -0.20; O -1.76 2.79 0.60", "H's_wavenumbers_cm⁻¹": [3622, 947, 772], "trapped_electrons'_Kohn–Sham_level_eV": {"r²SCAN": 0.24, "HSE06": -0.04, "DD-PBE0": -0.77, "HISS": -0.25, "HSE06, relaxed": -0.31}, "formation_energy_eV": {"r²SCAN": 1.02, "HSE06": 0.87, "DD-PBE0": 0.53, "HISS": 0.73, "HSE06, relaxed": 0.8}, "of_which_the_images'_correction_in_r²SCAN_eV": 0.04, "relaxed_at_+1,_in_r²SCAN_at_the_lower_cutoff": {"over_the_form_given_at_+1_eV": 0.76, "film's_furthest_atom_from_its_first_place_Å": 1.65}}], "level_(+1/−1)_from_the_conduction_edge_eV": {"r²SCAN": 1.07, "HSE06": 0.9, "DD-PBE0": 0.54, "HISS": 0.59, "HSE06, relaxed": 0.85}, "that_level_with_each_form_at_−1_eV": {"searched as H⁻ on metal": {"r²SCAN": 1.15, "HSE06": 0.97, "DD-PBE0": 0.57, "HISS": 0.59, "HSE06, relaxed": 0.93}, "searched as a hydroxyl beside two trapped electrons": {"r²SCAN": 1.07, "HSE06": 0.9, "DD-PBE0": 0.54, "HISS": 0.65, "HSE06, relaxed": 0.85}}, "stable_charge_at_the_conduction_edge,_before_any_hop": {"r²SCAN": "+1", "HSE06": "+1", "DD-PBE0": "+1", "HISS": "+1", "HSE06, relaxed": "+1"}, "those_methods_agree_on_it": true, "notes": ["At charge +1, it settled outside the places or the bonding that were searched, and the values are for where it went.", "At charge +1, the film doesn't go back once the defect is undone, but in r²SCAN stays 0.27 eV over where it began.", "In the second form at −1, in r²SCAN, HSE06 and HISS, the highest filled level lies over the conduction edge or within 0.3 eV of it, so in a larger cell the band may take its electrons.", "In the second form at −1, the film doesn't go back once the defect is undone, but in r²SCAN stays 0.18 eV over where it began."], "note_on_the_runs": "A run of rough relaxations has up to four, with the time of all and the steps of the longest.", "run_times": ["rough r²SCAN relaxations of a search, in our DFT code, 31 runs (168 to 169 atoms): 45 to 588 s each on 8 vCPUs (AMD EPYC, Intel Xeon).", "relaxations with a learned potential, and not DFT, 2 runs (169 atoms): 5 s each on one shared H100.", "rough r²SCAN relaxations of a search, in our DFT code, 30 runs (168 to 169 atoms): 126 to 3,148 s each on 4 vCPUs (AMD EPYC, Intel Xeon).", "r²SCAN relaxation and single point, in our DFT code, 5 runs (168 to 169 atoms): 157 to 521 s each on 8 vCPUs (AMD EPYC, Intel Xeon).", "single points in HSE06, DD-PBE0, HISS, with the search for lower states, in our DFT code, 2 runs (169 atoms): 40 to 48 s each on one H100.", "HSE06 relaxation and single point, in our DFT code, 2 runs (169 atoms): 23 to 34 s each on one H100.", "r²SCAN force constants by finite differences, in our DFT code, 3 runs (169 atoms): 217 to 617 s each on 8 vCPUs (AMD EPYC, Intel Xeon).", "single points in HSE06, DD-PBE0, HISS, with the search for lower states, in our DFT code, 2 runs (168 to 169 atoms): 44 to 57 s each on one H200.", "HSE06 relaxation and single point, in our DFT code, 2 runs (168 to 169 atoms): 24 to 29 s each on one H200.", "the molecule H₂ in each method, in our DFT code (2 atoms): 114 s on 8 vCPUs (AMD EPYC).", "r²SCAN relaxation and single point, in our DFT code (168 atoms): 18 s on one H100.", "single points in r²SCAN, HSE06, DD-PBE0, HISS, with the search for lower states, in our DFT code (168 atoms): 133 s on one H100.", "single points in HSE06, with the search for lower states, in our DFT code (168 atoms): 36 s on one H200."]}